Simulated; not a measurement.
{"series": "About 12 foreign atoms per nm² between two crystals of W(110)", "what_changes": "their element", "about": "These values are gathered from the members' own records, and the series may have further members that aren't given here. A pair of members is compared in the methods that have both. The methods disagree on it if two put it in opposite orders, each by more than any stated margin, and it's otherwise too close to tell if one is within that margin. Signs are counted likewise. A percentage is null where the mean size is within the margin. Agreement between methods doesn't show that they're right.", "quantities": [{"quantity": "the specific resistance at 300 K, in fΩ m²", "methods_and_checks": ["Landauer transmission at zero bias between perfect leads, by plane-wave DFT, with every method on one structure. The value is 1/G − (1/G₁ + 1/G₂)/2, where G₁ and G₂ are the ballistic conductances of the two leads alone. A join with foreign atoms is in the lowest form that was found with the conductors' faces free to rearrange, and not as a process would leave it. Leads of one conductor are aligned or twinned, so their clean join has no ordinary grain boundary and little or no resistance, whereas two conductors' has its own. Its values can differ twofold between nearly tied forms, or between repeats. This method missed its lab check. On sharp joins of 27 pairs of elemental metals, the main method differed from the resistances measured in cold, mostly sputtered multilayers by a factor of 1.8 on average, with 16 too high, and several off by over threefold. A magnet counted by a quarter of the sum of its two spins' resistances. Without the 4 pairs that mix most in those samples the mean factor was 1.6. Where two pairs' measurements differ by over 75%, it ordered them rightly 83% of the time. Through a layer of h-BN it was many orders of magnitude under the one measurement, whose transferred sheet may not have been in clean contact. We found no usable measurement for a conducting liner, a residue or a compound's join."], "members": [{"member": "B", "note": "It has 12.3 per nm². From the bottom up, the repeat's layers of atoms around the B are 8 W / 8 W / 3 B / 6 W + 2 B / 2 B / 8 W / 8 W, with 2.2, 1.5, 0.9, 0.8, 1.5 and 2.3 Å between their mean heights. Those foreign atoms have 5 bonds to each other. The plane there that the fewest bonds between the leads' atoms cross has 68% as many as in the lower crystal, counting a bond as fading from 2.83 to 3.16 Å. Other forms, in r²SCAN: 0.936 (0.02 J/m² higher) and 1.02 (0.02 J/m² higher).", "r²SCAN": 1.16, "PBEsol": 1.11, "LAK": 1.18, "PBEsol+SOC": 1.35}, {"member": "C", "note": "It has 12.3 per nm². From the bottom up, the repeat's layers of atoms around the C are 8 W / 8 W / 7 C / 8 W / 8 W, with 2.3, 1.4, 1.4 and 2.3 Å between their mean heights. The plane there that the fewest bonds between the leads' atoms cross has 46% as many as in the lower crystal, counting a bond as fading from 2.83 to 3.16 Å. Other forms, in r²SCAN: 1.74 (0.01 J/m² higher) and 1.67 (0.04 J/m² higher).", "r²SCAN": 1.33, "PBEsol": 1.26, "LAK": 1.41, "PBEsol+SOC": 1.45}, {"member": "Cl", "note": "It has 12.3 per nm². From the bottom up, the repeat's layers of atoms around the Cl are 8 W / 8 W / 4 Cl / 3 Cl / 8 W / 8 W, with 2.2, 2.0, 2.8, 1.9 and 2.2 Å between their mean heights. One plane there is crossed by no bond of under 3.16 Å between the leads' atoms. Other forms, in r²SCAN: 171 (0.02 J/m² higher) and 41.5 (0.06 J/m² higher).", "r²SCAN": 119.0, "PBEsol": 90.3, "LAK": 128.0, "PBEsol+SOC": 90.2}, {"member": "F", "note": "It has 12.3 per nm². From the bottom up, the repeat's layers of atoms around the F are 8 W / 7 F + 2 W / 8 W, with 2.2 and 2.2 Å between their mean heights. The plane there that the fewest bonds between the leads' atoms cross has 26% as many as in the lower crystal, counting a bond as fading from 2.83 to 3.16 Å. Other forms, in r²SCAN: 9.98 (0.03 J/m² higher).", "r²SCAN": 3.13, "PBEsol": 2.75, "LAK": 3.54, "PBEsol+SOC": 3.52}, {"member": "H", "note": "It has 12.3 per nm². From the bottom up, the repeat's layers of atoms around the H are 8 W / 8 W / 1 H / 7 W + 3 H (over 0.7 Å) / 3 H / 8 W / 8 W, with 2.2, 0.8, 1.4, 0.9, 1.5 and 2.2 Å between their mean heights. The plane there that the fewest bonds between the leads' atoms cross has 88% as many as in the lower crystal, counting a bond as fading from 2.83 to 3.16 Å. Other forms, in r²SCAN: 0.49 (0.04 J/m² higher) and 0.494 (0.05 J/m² higher).", "r²SCAN": 0.471, "PBEsol": 0.433, "LAK": 0.487, "PBEsol+SOC": 0.534}, {"member": "N", "note": "It has 12.3 per nm². From the bottom up, the repeat's layers of atoms around the N are 8 W / 8 W / 7 N / 8 W / 8 W, with 2.2, 1.4, 1.4 and 2.2 Å between their mean heights. The plane there that the fewest bonds between the leads' atoms cross has 43% as many as in the lower crystal, counting a bond as fading from 2.83 to 3.16 Å. Other forms, in r²SCAN: 1.82 (0.10 J/m² higher).", "r²SCAN": 1.42, "PBEsol": 1.34, "LAK": 1.42, "PBEsol+SOC": 1.62}, {"member": "S", "note": "It has 12.3 per nm². From the bottom up, the repeat's layers of atoms around the S are 8 W / 8 W / 3 S / 4 S / 8 W / 8 W, with 2.2, 1.7, 2.7, 1.7 and 2.2 Å between their mean heights. One plane there is crossed by no bond of under 3.16 Å between the leads' atoms. Other forms, in r²SCAN: 92.1 (0.04 J/m² higher) and 32.7 (0.06 J/m² higher).", "r²SCAN": 37.7, "PBEsol": 30.4, "LAK": 39.7, "PBEsol+SOC": 32.9}, {"member": "Si", "note": "It has 12.3 per nm². From the bottom up, the repeat's layers of atoms around the Si are 8 W / 6 Si + 2 W / 7 W + 1 Si / 8 W, with 2.1, 2.1 and 2.2 Å between their mean heights. Those foreign atoms have 2 bonds to each other. The plane there that the fewest bonds between the leads' atoms cross has 30% as many as in the lower crystal, counting a bond as fading from 2.83 to 3.16 Å. Other forms, in r²SCAN: 2.06 (0.02 J/m² higher) and 1.75 (0.07 J/m² higher).", "r²SCAN": 1.76, "PBEsol": 1.63, "LAK": 1.93, "PBEsol+SOC": 1.9}], "agreement": {"margin": 0.02, "all methods": {"on_each_member's_sign": {"agree": 8, "disagree": 0}, "on_each_pair's_order": {"agree": 27, "disagree": 0, "too_close_to_tell": 1}}, "PBEsol against r²SCAN": {"on_each_member's_sign": {"agree": 8, "disagree": 0}, "on_each_pair's_order": {"agree": 28, "disagree": 0}, "mean_difference": -4.59, "mean_absolute_difference_as_percent_of_the_mean_size": 22.1, "mean_absolute_difference_in_changes_between_members_as_percent_of_their_mean_size": 23.4}, "LAK against r²SCAN": {"on_each_member's_sign": {"agree": 8, "disagree": 0}, "on_each_pair's_order": {"agree": 27, "disagree": 0, "too_close_to_tell": 1}, "mean_difference": 1.46, "mean_absolute_difference_as_percent_of_the_mean_size": 7.0, "mean_absolute_difference_in_changes_between_members_as_percent_of_their_mean_size": 7.3}, "PBEsol+SOC against r²SCAN": {"on_each_member's_sign": {"agree": 8, "disagree": 0}, "on_each_pair's_order": {"agree": 28, "disagree": 0}, "mean_difference": -4.06, "mean_absolute_difference_as_percent_of_the_mean_size": 20.9, "mean_absolute_difference_in_changes_between_members_as_percent_of_their_mean_size": 22.6}}}, {"quantity": "the least work of separation that was found, with the foreign atoms free to take either face, in J/m²", "methods_and_checks": ["Plane-wave DFT, at 0 K, with the other methods as single points. A join with foreign atoms is in the lowest form that was found with the conductors' faces free to rearrange, and not as a process would leave it. Leads of one conductor are aligned or twinned, so their clean join has no ordinary grain boundary and little or no resistance, whereas two conductors' has its own. Its values can differ twofold between nearly tied forms, or between repeats. The work of separation is the least that was found for a cut at the join, with the foreign atoms free to take any place on either face, so a fast crack may need more. The leads' atoms only relax after each such move, though that can rebuild a face. None comes from or goes to the bulk on parting, so the faces keep any vacancies of the join. Works of adhesion missed our lab check, on 12 similar pairs, nearly all with Cu. Clean cells at 0 K differed from the measurements, most of which were made hot, by 99% of their size on average (10 too high)."], "members": [{"member": "B", "note": "It has 12.3 per nm². From the bottom up, the repeat's layers of atoms around the B are 8 W / 8 W / 3 B / 6 W + 2 B / 2 B / 8 W / 8 W, with 2.2, 1.5, 0.9, 0.8, 1.5 and 2.3 Å between their mean heights. Those foreign atoms have 5 bonds to each other. The plane there that the fewest bonds between the leads' atoms cross has 68% as many as in the lower crystal, counting a bond as fading from 2.83 to 3.16 Å. On parting, 5 W of the leads moved by over 1 Å (up to 3.0), and the work includes whatever that rebuilding gains.", "r²SCAN": 5.54, "PBEsol": 5.87, "RPBE": 4.85}, {"member": "C", "note": "It has 12.3 per nm². From the bottom up, the repeat's layers of atoms around the C are 8 W / 8 W / 7 C / 8 W / 8 W, with 2.3, 1.4, 1.4 and 2.3 Å between their mean heights. The plane there that the fewest bonds between the leads' atoms cross has 46% as many as in the lower crystal, counting a bond as fading from 2.83 to 3.16 Å. On parting, 1 W of the leads moved by over 1 Å (up to 1.3), and the work includes whatever that rebuilding gains.", "r²SCAN": 5.14, "PBEsol": 5.61, "RPBE": 4.38}, {"member": "Cl", "note": "It has 12.3 per nm². From the bottom up, the repeat's layers of atoms around the Cl are 8 W / 8 W / 4 Cl / 3 Cl / 8 W / 8 W, with 2.2, 2.0, 2.8, 1.9 and 2.2 Å between their mean heights. One plane there is crossed by no bond of under 3.16 Å between the leads' atoms. A small or negative work, as in r²SCAN, PBEsol and RPBE, is unsure, since these methods have no long-range dispersion and only r²SCAN relaxed the gap. A negative one can mean that the rearranged halves lie lower, or that the faces repel at that gap in that method.", "r²SCAN": 0.07, "PBEsol": 0.03, "RPBE": -0.03}, {"member": "F", "note": "It has 12.3 per nm². From the bottom up, the repeat's layers of atoms around the F are 8 W / 7 F + 2 W / 8 W, with 2.2 and 2.2 Å between their mean heights. The plane there that the fewest bonds between the leads' atoms cross has 26% as many as in the lower crystal, counting a bond as fading from 2.83 to 3.16 Å. On parting, 1 W of the leads moved by over 1 Å (up to 2.8), and the work includes whatever that rebuilding gains.", "r²SCAN": 1.56, "PBEsol": 1.58, "RPBE": 0.65}, {"member": "H", "note": "It has 12.3 per nm². From the bottom up, the repeat's layers of atoms around the H are 8 W / 8 W / 1 H / 7 W + 3 H (over 0.7 Å) / 3 H / 8 W / 8 W, with 2.2, 0.8, 1.4, 0.9, 1.5 and 2.2 Å between their mean heights. The plane there that the fewest bonds between the leads' atoms cross has 88% as many as in the lower crystal, counting a bond as fading from 2.83 to 3.16 Å.", "r²SCAN": 4.8, "PBEsol": 5.06, "RPBE": 4.07}, {"member": "N", "note": "It has 12.3 per nm². From the bottom up, the repeat's layers of atoms around the N are 8 W / 8 W / 7 N / 8 W / 8 W, with 2.2, 1.4, 1.4 and 2.2 Å between their mean heights. The plane there that the fewest bonds between the leads' atoms cross has 43% as many as in the lower crystal, counting a bond as fading from 2.83 to 3.16 Å.", "r²SCAN": 3.27, "PBEsol": 3.65, "RPBE": 2.36}, {"member": "S", "note": "It has 12.3 per nm². From the bottom up, the repeat's layers of atoms around the S are 8 W / 8 W / 3 S / 4 S / 8 W / 8 W, with 2.2, 1.7, 2.7, 1.7 and 2.2 Å between their mean heights. One plane there is crossed by no bond of under 3.16 Å between the leads' atoms. A small or negative work, as in r²SCAN, PBEsol and RPBE, is unsure, since these methods have no long-range dispersion and only r²SCAN relaxed the gap. A negative one can mean that the rearranged halves lie lower, or that the faces repel at that gap in that method.", "r²SCAN": 0.08, "PBEsol": 0.06, "RPBE": -0.1}, {"member": "Si", "note": "It has 12.3 per nm². From the bottom up, the repeat's layers of atoms around the Si are 8 W / 6 Si + 2 W / 7 W + 1 Si / 8 W, with 2.1, 2.1 and 2.2 Å between their mean heights. Those foreign atoms have 2 bonds to each other. The plane there that the fewest bonds between the leads' atoms cross has 30% as many as in the lower crystal, counting a bond as fading from 2.83 to 3.16 Å.", "r²SCAN": 3.73, "PBEsol": 4.19, "RPBE": 3.23}], "agreement": {"margin": 0.05, "all methods": {"on_each_member's_sign": {"agree": 6, "disagree": 1, "too_close_to_tell": 1}, "on_each_pair's_order": {"agree": 27, "disagree": 0, "too_close_to_tell": 1}}, "PBEsol against r²SCAN": {"on_each_member's_sign": {"agree": 7, "disagree": 0, "too_close_to_tell": 1}, "on_each_pair's_order": {"agree": 27, "disagree": 0, "too_close_to_tell": 1}, "mean_difference": 0.233, "mean_absolute_difference_as_percent_of_the_mean_size": 8.2, "mean_absolute_difference_in_changes_between_members_as_percent_of_their_mean_size": 9.7}, "RPBE against r²SCAN": {"on_each_member's_sign": {"agree": 6, "disagree": 1, "too_close_to_tell": 1}, "on_each_pair's_order": {"agree": 27, "disagree": 0, "too_close_to_tell": 1}, "mean_difference": -0.598, "mean_absolute_difference_as_percent_of_the_mean_size": 19.8, "mean_absolute_difference_in_changes_between_members_as_percent_of_their_mean_size": 13.7}}}]}